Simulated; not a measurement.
{"formula": "BaF2", "space_group": "Fm-3m", "property": "the optical frequencies, with the atoms that move in each", "method": {"name": "lattice dynamics at Γ, starting from the crystal as relaxed in r²SCAN+D4", "program": "our DFT code", "run_in": "r²SCAN+D4", "as_run": ["Our DFT code calculated the vibrations at Γ from displacements in r²SCAN+D4, for the relaxed crystal."], "in_general": "The harmonic frequencies at the zone centre of the primitive cell are calculated in the ground state's own method and magnetic order, for a metal or an insulator. They leave out the longitudinal shift, anharmonicity and the rest of the zone, so they can't show that a crystal is stable. Against 15 or more crystals' measurements, r²SCAN's and HSE06's highest frequency was typically 2 or 3% off, more if soft. Our DFT code gives the force constants, or VASP the forces on displaced atoms, from which our own scripts take them. The scripts impose the crystal's symmetry and the acoustic sum rule, and find the modes."}, "notes": ["Our DFT code calculated the vibrations at Γ from displacements in r²SCAN+D4, for the relaxed crystal."], "structure": {"cell": {"a": 6.183}, "sites": [["Ba", "4a", 0, 0, 0], ["F", "8c", 0.25, 0.25, 0.25]], "relaxed_in": "r²SCAN+D4", "starting_structure": "a measured one from the Crystallography Open Database"}, "values": {"lowest_optical_vibration_at_Γ_in_cm⁻¹": 188, "highest_vibration_at_Γ_without_the_longitudinal_shift_in_cm⁻¹": 245}, "notes_on_the_results": {"notes": ["Optical vibrations at Γ in cm⁻¹, each with the element that has the largest share of its kinetic energy: 188 (×3, 78% F), 245 (×3, 100% F). In a polar crystal these are the transverse frequencies.", "Each element's frequency in cm⁻¹, if one of its atoms moved in every primitive cell, all in step, with the other atoms held, as a root mean square over sites and directions: Ba 87 and F 209. The root mean square of all the frequencies at Γ, with the three acoustic ones as zero, is 178 cm⁻¹."]}, "run_times": {"this_calculation": ["Our DFT code, r²SCAN+D4 finite-difference Γ-point phonons with their ground state (3 atoms, 6×6×6 k-mesh): 23 s on 4 vCPUs (Intel Xeon)."]}}